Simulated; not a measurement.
{"formula": "Ag2HgSiSe2S2", "space_group": "C2", "property": "phonon spectrum", "method": {"name": "harmonic phonons by finite displacements in r²SCAN", "program": "The DFT code for the forces and phonopy 4.13 for the dynamical matrices, with our own scripts for the force constants, their interpolation and the sums", "known_error": "In our tests of r²SCAN on insulators without moments, the highest optical frequency at Γ, without any longitudinal shift, was typically 1.3% from the measured one (91 crystals) and the entropy at 298 K 1.2% (62), with nine in ten within about 6 and 4%, but one soft polar mode was 30% too low. Those tests had phonopy's usual interpolation, and not this one, which hasn't been tested against measurement. It's least sure for the softest sound waves, which it can make too stiff or too soft, and so for the displacements, above all in layers, chains or molecules."}, "notes": ["The force constants are from frozen waves at 6 distinct wavevectors, on a superlattice that is at least 11 Å across. One further wave was calculated apart, and the interpolation doesn't use it.", "The LO–TO splitting is from Born charges and ε∞ found by perturbation theory with r²SCAN.", "The optical frequencies at Γ are without the shift of the longitudinal modes.", "The sums over the modes are given whether or not the crystal survives to each temperature, and leave out anharmonicity and thermal expansion.", "An instability between the calculated wavevectors could be missed, as could a weak one to a uniform strain.", "The Debye temperature is that of a Debye spectrum with the same mean frequency, and can lie far from the usual one, which rests on the sound waves.", "Wavevectors q are in the reciprocal axes of the conventional cell.", "The values leave out spin–orbit coupling.", "The remaining notes are on the crystal's structure and ground state.", "r²SCAN puts Cu's and Ag's filled d levels too high, so such a compound's gap is typically 0.6 to 1.1 eV too narrow, and can close."], "structure": {"cell": {"a": 13.01, "b": 5.686, "c": 5.719, "beta": 115.34}, "sites": [["Ag", "4c", 0.2474, 0, 0.2932], ["Hg", "2a", 0, 0.567, 0], ["Si", "2b", 0, 0.0476, 0.5], ["Se", "4c", 0.1254, 0.8135, 0.8263], ["S", "4c", 0.1044, 0.2489, 0.3724]], "relaxed_in": "r²SCAN", "starting_structure": "a calculated one from the Open Quantum Materials Database"}, "values": {"has_imaginary_modes": false, "highest_frequency_cm-1": 524, "optical_frequencies_at_gamma_cm-1": [23, 24, 44, 44, 57, 63, 107, 111, 130, 151, 162, 171, 196, 234, 237, 243, 252, 296, 383, 444, 503], "highest_longitudinal_frequency_at_gamma_cm-1": 524, "frequencies_at_zone_boundary_cm-1": {"q = (1, 0, 1/2)": [14, 24, 30, 39, 42, 49, 57, 67, 85, 114, 122, 144, 146, 151, 174, 192, 223, 243, 249, 252, 292, 385, 455, 512], "q = (1/2, 1/2, 0)": [14, 28, 30, 35, 40, 53, 59, 64, 84, 118, 128, 134, 140, 164, 165, 190, 234, 241, 244, 250, 296, 383, 466, 503], "q = (0, 0, 1/2)": [16, 18, 28, 34, 44, 55, 59, 65, 75, 121, 126, 137, 149, 152, 166, 191, 230, 237, 248, 254, 296, 397, 453, 506], "q = (1, 0, 0)": [18, 21, 26, 30, 32, 40, 58, 59, 89, 112, 123, 138, 153, 160, 166, 197, 231, 235, 241, 251, 295, 391, 450, 513], "q = (1/2, 1/2, 1/2)": [22, 27, 29, 31, 35, 49, 51, 66, 80, 120, 132, 135, 148, 159, 163, 185, 225, 240, 248, 251, 299, 396, 457, 516]}, "dispersion_cm-1": {"(ζ, 0, 0)": {"ζ = 0": [0, 0, 0, 23, 24, 43, 46, 59, 63, 107, 114, 135, 152, 163, 171, 196, 234, 240, 243, 252, 296, 387, 444, 513], "ζ = 1/4": [12, 12, 19, 24, 27, 42, 48, 60, 62, 108, 117, 135, 152, 162, 170, 196, 233, 238, 244, 252, 296, 388, 445, 513], "ζ = 1/2*": [18, 20, 21, 26, 34, 38, 57, 60, 65, 112, 120, 135, 152, 162, 168, 197, 233, 235, 244, 251, 296, 389, 447, 513], "ζ = 3/4*": [20, 21, 24, 28, 32, 39, 59, 59, 81, 113, 123, 137, 153, 161, 166, 197, 232, 234, 242, 251, 295, 390, 449, 513], "ζ = 1": [18, 21, 26, 30, 32, 40, 58, 59, 89, 112, 123, 138, 153, 160, 166, 197, 231, 235, 241, 251, 295, 391, 450, 513]}, "(0, ζ, 0)": {"ζ = 0": [0, 0, 0, 23, 26, 44, 46, 57, 63, 111, 125, 130, 151, 164, 171, 196, 234, 237, 243, 255, 298, 383, 471, 503], "ζ = 1/4*": [14, 21, 27, 30, 41, 46, 53, 62, 64, 115, 127, 131, 146, 163, 170, 191, 235, 238, 244, 253, 297, 383, 470, 502], "ζ = 1/2*": [11, 28, 31, 33, 43, 50, 61, 66, 80, 118, 129, 132, 142, 163, 166, 189, 236, 240, 241, 251, 296, 384, 467, 503], "ζ = 3/4*": [15, 28, 30, 32, 35, 44, 60, 63, 87, 113, 128, 138, 148, 162, 165, 193, 234, 236, 242, 250, 295, 388, 457, 508], "ζ = 1": [18, 21, 26, 30, 32, 40, 58, 59, 89, 112, 123, 138, 153, 160, 166, 197, 231, 235, 241, 251, 295, 391, 450, 513]}, "(0, 0, ζ)": {"ζ = 0": [0, 0, 0, 24, 25, 43, 45, 57, 63, 107, 119, 138, 153, 163, 171, 196, 234, 240, 243, 252, 296, 403, 444, 507], "ζ = 1/8*": [11, 13, 23, 26, 28, 42, 47, 58, 64, 109, 119, 139, 152, 162, 171, 195, 234, 237, 246, 252, 296, 402, 446, 506], "ζ = 1/4*": [16, 20, 26, 29, 40, 45, 55, 61, 67, 114, 119, 143, 148, 158, 169, 193, 232, 236, 248, 253, 296, 400, 449, 506], "ζ = 3/8*": [17, 19, 27, 33, 43, 51, 60, 64, 73, 118, 122, 141, 149, 152, 167, 191, 230, 237, 248, 254, 296, 398, 452, 506], "ζ = 1/2": [16, 18, 28, 34, 44, 55, 59, 65, 75, 121, 126, 137, 149, 152, 166, 191, 230, 237, 248, 254, 296, 397, 453, 506]}}, "density_of_states": {"bin_width_cm-1": 40, "percent_of_modes": [20, 16, 6, 14, 10, 7, 10, 4, 0, 4, 0, 4, 4, 0]}, "mean_frequency_cm-1": 169, "mean_frequency_by_element_cm-1": {"Ag": 68, "Hg": 53, "Si": 360, "Se": 148, "S": 252}, "debye_temperature_of_the_mean_frequency_K": 324, "widest_gap_cm-1": 84, "branch_groups": [{"branches": 9, "range_cm-1": [0, 89], "kinetic_energy_percent": {"Ag": 55, "Hg": 29, "Se": 10}}, {"branches": 6, "range_cm-1": [107, 174], "kinetic_energy_percent": {"Se": 68, "Ag": 13}}, {"branches": 1, "range_cm-1": [185, 197], "kinetic_energy_percent": {"S": 51, "Se": 25, "Si": 15}}, {"branches": 4, "range_cm-1": [222, 255], "kinetic_energy_percent": {"S": 81, "Se": 10}}, {"branches": 1, "range_cm-1": [292, 299], "kinetic_energy_percent": {"S": 55, "Si": 23, "Se": 20}}, {"branches": 1, "range_cm-1": [383, 403], "kinetic_energy_percent": {"Si": 83, "Se": 14}}, {"branches": 1, "range_cm-1": [444, 471], "kinetic_energy_percent": {"Si": 56, "S": 42}}, {"branches": 1, "range_cm-1": [502, 524], "kinetic_energy_percent": {"Si": 64, "S": 36}}], "zero_point_energy_meV_per_atom": 31.4, "vibrational_free_energy_meV_per_atom": {"50 K": 29, "100 K": 22, "200 K": -5, "298 K": -42, "600 K": -199, "1000 K": -466}, "vibrational_entropy_J_per_K_mol_atoms": {"50 K": 9.7, "100 K": 18.9, "200 K": 32.0, "298 K": 40.8, "600 K": 57.5, "1000 K": 70.1}, "isochoric_heat_capacity_J_per_K_mol_atoms": {"50 K": 10.3, "100 K": 16.2, "200 K": 21.2, "298 K": 23.0, "600 K": 24.4, "1000 K": 24.7}, "isochoric_specific_heat_at_298_K_J_per_g_K": 0.276, "mean_on_site_force_constant_N_per_m": {"Ag": 47, "Hg": 59, "Si": 247, "Se": 126, "S": 142}, "rms_displacement_along_one_axis_at_298_K_Å": {"Ag": 0.234, "Hg": 0.192, "Si": 0.108, "Se": 0.152, "S": 0.139}, "rms_displacement_along_one_axis_at_0_K_Å": {"Ag": 0.061, "Hg": 0.049, "Si": 0.05, "Se": 0.048, "S": 0.055}, "rms_displacement_by_axis_at_298_K_Å": {"Ag": {"a": 0.204, "b": 0.26, "c": 0.234}, "Hg": {"a": 0.192, "b": 0.179, "c": 0.178}, "Si": {"a": 0.112, "b": 0.106, "c": 0.107}, "Se": {"a": 0.143, "b": 0.162, "c": 0.16}, "S": {"a": 0.136, "b": 0.135, "c": 0.135}}}, "ground_state": {"method": "r²SCAN", "program": "dft", "energy_above_hull_meV_per_atom": 37, "magnetic_order": "none"}, "notes_on_the_results": {"notes": ["For the interpolation, each force constant, apart from the dipoles' part, which is summed by Ewald's method, is shared among its pair's periodic images, with weights that fall as the seventh power of their distance, and the shares are then adjusted to meet Born and Huang's conditions of rotational invariance and zero stress. That leaves the modes at the superlattice's own wavevectors as they were calculated.", "Calculated apart, the lowest mode is 12 cm⁻¹ at q = (1/4, 0, 0), where the interpolation gives 10.", "The zone's boundary is listed only where a wave doubles the cell. The softest mode there has 52% of its kinetic energy on Ag, 32% on Hg and 14% on Se. Ag moves furthest.", "The dispersion's lines are in the reciprocal axes of the conventional cell, and run from Γ up to the wave that doubles the primitive cell. A point with * is interpolated, which is least sure for the lowest branches, and can make a real mode imaginary, or an imaginary one real. At ζ = 0 the longitudinal modes have their shift for that direction."]}, "run_times": {"this_property": ["r²SCAN single point (8 atoms, 288 k-points): 43 s on 4 vCPUs (AMD EPYC).", "r²SCAN single point, 127 runs: from 16 s (8 atoms, 288 k-points) to 4.5 min (64 atoms, 50 k-points) on 16 vCPUs (AMD EPYC), summing to 1.9 h.", "r²SCAN DFPT permittivity and Born charges with their ground state (8 atoms, 128 k-points, 784-point k-mesh for the density and further k-points of its own for the field's response): 3.1 min on 16 vCPUs (AMD EPYC).", "phonopy, phonon spectrum and thermal properties from given force constants (8 atoms): 3 s on 4 vCPUs (Intel Xeon).", "phonopy, phonon spectrum and thermal properties from given force constants (8 atoms): 11 s on 1 vCPU (Intel Xeon).", "phonopy, phonon density of states from given force constants (8 atoms): 5 s on 1 vCPU (Intel Xeon).", "phonopy, phonon dispersion from given force constants (8 atoms): 1 s on 1 vCPU (Intel Xeon).", "Together these used 32 vCPU-hours."]}}